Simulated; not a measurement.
{"formula": "Sc2MgPd3", "space_group": "P-3m1", "property": "orbital make-up of the electronic states", "method": {"name": "r²SCAN, with Löwdin's projections of the states", "program": "our DFT code", "known_error": "In our tests on 61 crystals, our DFT code and VASP agreed within 0.05 eV on a centre and 1 point on a share nine times in ten, but another choice of orbitals often changes a share by 10 to 60% of itself, and typically moves a centre by 0.1 eV, or by 0.3 for an early metal's d and 0.7 for a metal's p."}, "notes": ["Our DFT code projects the states on free atoms' orbitals, made orthogonal by Löwdin's method, and our own script averages over energy, so counts and shares are approximate.", "A shell's centre is the mean energy of the middle 80% of its filled states, over all its element's atoms, and its marks are the means around their 10% and 90% points. Its count includes its share of the bonds, so a formally empty shell has one too.", "Energies are from the Fermi level, and states are counted down to −12 eV, or −17 for Sc 3d. A shell may have gaps between its marks, so its centre is a mean and needn't be a level. Weight in a distant band can pull a mark far out, and the centre too.", "Densities of states are of both spins, and are converged to about 5%, except beside narrow peaks and in dips. Those at the Fermi level are averaged over about 0.1 eV, so beside a steep edge they take in its tail.", "The d shell of Sc is wide enough to take in part of the neighbours' states, so its weight in the filled states and at the Fermi level can be too high."], "caution": "Some of these results are doubtful; see the notes after them.", "structure": {"cell": {"a": 4.604, "c": 11.247}, "sites": [["Sc", "1a", 0, 0, 0], ["Sc", "1b", 0, 0, 0.5], ["Sc", "2d", "1/3", "2/3", 0.1744], ["Mg", "2d", "1/3", "2/3", 0.6667], ["Pd", "2c", 0, 0, 0.2497], ["Pd", "2d", "1/3", "2/3", 0.4205], ["Pd", "2d", "1/3", "2/3", 0.9206]], "relaxed_in": "r²SCAN", "starting_structure": "a calculated one from the Alexandria database"}, "values": {"filled_shells": {"Sc 3d": {"electrons_per_atom": 1.8, "centre_eV": -2.48, "lower_mark_eV": -4.6, "upper_mark_eV": -0.2}, "Pd 4d": {"electrons_per_atom": 9.4, "centre_eV": -3.55, "lower_mark_eV": -4.5, "upper_mark_eV": -2.5}}, "states_at_the_fermi_level_per_eV_per_atom": 0.52, "mean_states_per_eV_per_atom_in_ranges_from_the_fermi_level": {"−1.5 to 0 eV": 0.41, "−0.3 to 0 eV": 0.55, "0 to 0.3 eV": 0.54, "0 to 1.5 eV": 0.73}, "shares_at_the_fermi_level_percent": {"Sc 3d": 45, "Pd 4d": 15, "the rest": 40}, "states_at_the_fermi_level_per_eV_per_atom_of_its_element": {"Sc 3d": 0.7, "Pd 4d": 0.16}}, "ground_state": {"method": "r²SCAN", "program": "our DFT code", "energy_above_hull_meV_per_atom": 0, "magnetic_order": "none"}, "notes_on_the_results": {"notes": ["Within 1.5 eV of the Fermi level the density of states, per eV and atom and averaged over about 0.1 eV, is highest (1.07) at +1.05 eV. It stays above half of that from +0.18 to +1.48 eV. Within 1.5 eV of the Fermi level it is lowest (0.24) at −0.95 eV.", "The rest of the states lies in shells that aren't named, such as most elements' outer s, or in no orbital, as between the atoms. At the Fermi level it is so large that the named shells are a poor description. Most metals' empty p shells aren't projected on, so their neighbours' counts and shares take in part of that weight."]}, "run_times": {"this_property": ["Our DFT code, r²SCAN single point with density of states (12 atoms, 324 k-points, 1,734-point k-mesh for the density of states): 41 s on 16 vCPUs (Intel Xeon)."]}}